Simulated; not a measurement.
{"formula": "Na2Be2Si3O9", "space_group": "Pnma", "property": "relaxed structure and formation energy", "method": {"name": "r²SCAN", "program": "dft", "known_error": "On oxides and halides in our tests, it missed measured formation enthalpies by 0.07 eV per atom and volumes by 1% on average. Its competing phases and elements may have used any of our builds. Put on one zero, their energies agreed within 0.13 meV per atom in nine of ten, but about one magnetic run in fifty ended in another state."}, "notes": ["A learned potential took the relaxation's first steps, and DFT finished it. No distortion of lower symmetry was looked for, except any that an order of spins or orbitals brings, so the crystal may be unstable against one.", "The hull is built from a list of measured and predicted phases of these elements, in the same method. Most of those were relaxed by a learned potential and then loosely by DFT, which in a few left the potential's cell as it was.", "A label such as Si1 counts that element's sites, in the structure's order.", "The formation energy is relative to bcc Na, hcp Be, diamond Si and O₂ molecules.", "Our list of phases has no other structure of this formula, so none was compared.", "The gap in r²SCAN is typically 20 to 30% too narrow, by our tests."], "values": {"formation_energy_eV_per_atom": -2.863, "energy_above_hull_meV_per_atom": 5, "cohesive_energy_eV_per_atom": 5.95, "band_gap_eV": 5.32, "gap_is_direct": true, "least_direct_gap_eV": 5.32, "density_g_per_cm3": 2.57, "volume_Å3_per_atom": 11.79, "magnetic_order": "none", "dimensions_of_bonding": 3, "is_polar": false, "nearest_neighbours_Å": {"Be–O": 1.59, "Si–O": 1.6, "Na–O": 2.48}, "neighbours": {"Na": "7 O at 2.48 to 2.84 Å [1 more O at 3.14 Å]", "Be": "4 O (2 at 1.59, 1 at 1.66 and 1 at 1.68 Å) [BeO₄ tetrahedron, angles 90 to 116°]", "Si1, Si2 and Si3": "4 O at 1.60 to 1.66 Å [SiO₄ tetrahedron, angles 105 to 120°]", "O1, O2 and O3": "2 Si at 1.63 to 1.66 Å (131 to 136° apart) and 2 Na at 2.54 to 2.84 Å", "O4": "1 Si at 1.60 Å and 2 Be at 1.66 and 1.68 Å", "O5 and O6": "1 Be at 1.59 Å, 1 Si at 1.60 Å and 2 Na at 2.48 to 2.72 Å"}, "shortest_distances_of_other_pairs_Å": {"Be–Be": 2.36, "Be–Si": 2.86, "Si–Si": 2.99, "Na–Si": 3.12, "Na–Be": 3.16}, "lowest_mixture_of_other_formulas": [{"formula": "Na2BeSi2O6", "space_group": "Fdd2", "share_of_atoms": 0.688, "formation_energy_eV_per_atom": -2.802, "structure_is_from": "the Materials Project"}, {"formula": "Be2SiO4", "space_group": "R-3", "share_of_atoms": 0.219, "formation_energy_eV_per_atom": -3.012, "structure_is_from": "the Materials Project"}, {"formula": "SiO2", "space_group": "P3_221", "share_of_atoms": 0.094, "formation_energy_eV_per_atom": -3.021, "structure_is_from": "the Materials Project"}], "energy_above_that_mixture_meV_per_atom": 5}, "structure": {"cell": {"a": 11.758, "b": 9.42, "c": 6.812}, "sites": [["Na", "8d", 0.1509, 0.0306, 0.1536], ["Be", "8d", 0.0697, 0.0591, 0.5945], ["Si", "4c", 0.0037, 0.25, 0.9007], ["Si", "4c", 0.2541, 0.25, 0.4741], ["Si", "4c", 0.4375, 0.25, 0.1701], ["O", "4c", 0.0261, 0.25, 0.1416], ["O", "4c", 0.3066, 0.25, 0.2488], ["O", "4c", 0.3639, 0.25, 0.6232], ["O", "8d", 0.0406, 0.6092, 0.545], ["O", "8d", 0.0534, 0.1034, 0.8184], ["O", "8d", 0.1875, 0.1031, 0.498]], "relaxed_in": "r²SCAN", "before_relaxation": {"source": "a calculated one from the Materials Project", "space_group": "Pnma", "cell": {"a": 11.866, "b": 9.51, "c": 6.88}, "sites": [["Na", "8d", 0.153, 0.0327, 0.152], ["Be", "8d", 0.0695, 0.0596, 0.5944], ["Si", "4c", 0.0033, 0.25, 0.8996], ["Si", "4c", 0.254, 0.25, 0.4749], ["Si", "4c", 0.4377, 0.25, 0.1713], ["O", "4c", 0.0261, 0.25, 0.1402], ["O", "4c", 0.3066, 0.25, 0.2494], ["O", "4c", 0.3636, 0.25, 0.624], ["O", "8d", 0.0404, 0.6089, 0.5465], ["O", "8d", 0.0532, 0.1039, 0.817], ["O", "8d", 0.1874, 0.1031, 0.4986]]}}, "notes_on_the_results": {"notes": ["Through its 7 O, Na shares edges with 2 Na and 4 Si, and corners with 3 Na, 4 Be and 2 Si. Through its 4 O, Be shares an edge with 1 Be, and corners with 4 Na and 4 Si. Through their 4 O, Si1 and Si2 each share edges with 4 Na, and corners with 2 Be and 2 Si (Si–O–Si 131 to 136°). Through its 4 O, Si3 shares corners with 4 Na, 4 Be and 2 Si (Si–O–Si 131 to 132°).", "The relaxed crystal is itself among the listed phases, one from the Materials Project, and the Materials Project or the COD lists a sample in its space group.", "No moments survive from a start with parallel spins.", "The band gap is direct, at Γ."]}, "run_times": {"relaxation_and_ground_state": ["The learned potential PET-MAD, first guess at the structure, which DFT may not use (64 atoms): 19 s on 4 vCPUs (AMD EPYC).", "r²SCAN single point, 2 runs (64 atoms): 15 s (12 k-points, spin-polarised) and 17 s (48 k-points) on 16 vCPUs (AMD EPYC).", "r²SCAN relaxation (64 atoms, 12 k-points, 4 steps): 11 s on 16 vCPUs (AMD EPYC).", "r²SCAN single point with band energies, 2 runs (64 atoms, 12 k-points): 13 s (bands at 4 k-points) and 27 s (bands at 44 k-points) on 16 vCPUs (AMD EPYC).", "Together these used 23 vCPU-minutes."]}}